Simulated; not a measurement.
{"formula": "Cu6ZnSn", "space_group": "P-6m2", "property": "orbital make-up of the electronic states", "method": {"name": "r²SCAN, with Löwdin's projections of the states", "program": "our DFT code", "known_error": "In our tests on 61 crystals, our DFT code and VASP agreed within 0.05 eV on a centre and 1 point on a share nine times in ten, but another choice of orbitals often changes a share by 10 to 60% of itself, and typically moves a centre by 0.1 eV, or by 0.3 for an early metal's d and 0.7 for a metal's p."}, "notes": ["Our DFT code projects the states on free atoms' orbitals, made orthogonal by Löwdin's method, and our own script averages over energy, so counts and shares are approximate.", "A shell's centre is the mean energy of the middle 80% of its filled states, over all its element's atoms, and its marks are the means around their 10% and 90% points. Its count includes its share of the bonds, so a formally empty shell has one too.", "In our tests against measurement (in arXiv:1505.05245 and arXiv:2007.11150), r²SCAN put the d states of Zn and Cd 1.6 to 3.2 eV too high.", "Energies are from the Fermi level, and states are counted down to −12 eV, or −17 for Zn 3d, Sn 5s and Sn 5p. A shell may have gaps between its marks, so its centre is a mean and needn't be a level. Weight in a distant band can pull a mark far out, and the centre too.", "Densities of states are of both spins, and are converged to about 5%, except beside narrow peaks and in dips. Those at the Fermi level are averaged over about 0.1 eV, so beside a steep edge they take in its tail.", "These states are calculated without spin–orbit coupling, which would split Sn 5p.", "The remaining notes are on the crystal's structure and ground state.", "r²SCAN puts grey tin, the reference for Sn, about 0.1 eV per atom too far below white tin, the metal (against the real difference in Mehl et al., arXiv:2010.07168). So a metal's formation energy can be about 0.1 eV too high for each Sn atom, as our fit to measured intermetallics also finds, with a wide scatter. That changes its energy above the hull only where elemental Sn is a competing phase."], "caution": "Some of these results are doubtful; see the notes after them.", "structure": {"cell": {"a": 5.293, "c": 4.274}, "sites": [["Cu", "3j", 0.5084, 0.4916, 0], ["Cu", "3k", 0.8323, 0.1677, 0.5], ["Zn", "1a", 0, 0, 0], ["Sn", "1d", "1/3", "2/3", 0.5]], "relaxed_in": "r²SCAN", "starting_structure": "a calculated one from the Alexandria database"}, "values": {"filled_shells": {"Cu 3d": {"electrons_per_atom": 9.8, "centre_eV": -3.32, "lower_mark_eV": -4.6, "upper_mark_eV": -2.3}, "Zn 3d": {"electrons_per_atom": 10.0, "centre_eV": -7.61, "lower_mark_eV": -7.8, "upper_mark_eV": -7.1}, "Sn 5s": {"electrons_per_atom": 1.5, "centre_eV": -8.52, "lower_mark_eV": -10.8, "upper_mark_eV": -2.0}, "Sn 5p": {"electrons_per_atom": 3.5, "centre_eV": -4.33, "lower_mark_eV": -7.5, "upper_mark_eV": -0.8}}, "states_at_the_fermi_level_per_eV_per_atom": 0.31, "mean_states_per_eV_per_atom_in_ranges_from_the_fermi_level": {"−1.5 to 0 eV": 0.34, "−0.3 to 0 eV": 0.31, "0 to 0.3 eV": 0.3, "0 to 1.5 eV": 0.24}, "shares_at_the_fermi_level_percent": {"Cu 3d": 24, "Sn 5p": 16, "Sn 5s": 3, "the rest": 57}, "states_at_the_fermi_level_per_eV_per_atom_of_its_element": {"Cu 3d": 0.097, "Zn 3d": 0.006, "Sn 5s": 0.077, "Sn 5p": 0.4}}, "ground_state": {"method": "r²SCAN", "program": "our DFT code", "energy_above_hull_meV_per_atom": 36, "magnetic_order": "none"}, "notes_on_the_results": {"notes": ["Within 1.5 eV of the Fermi level the density of states, per eV and atom and averaged over about 0.1 eV, is highest (0.47) at −1.35 eV. Within 1.5 eV of the Fermi level it is lowest (0.18) at +1.45 eV.", "The rest of the states lies in shells that aren't named, such as most elements' outer s, or in no orbital, as between the atoms. At the Fermi level it is so large that the named shells are a poor description. Most metals' empty p shells aren't projected on, so their neighbours' counts and shares take in part of that weight."]}, "run_times": {"this_property": ["Our DFT code, r²SCAN single point with density of states (8 atoms, 8×8×8 k-mesh, 2,940-point k-mesh for the density of states): 3.6 min on 4 vCPUs (Intel Xeon)."]}}